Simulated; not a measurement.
{"formula": "C8H14O12Sr2", "space_group": "P2_1/c", "property": "refractive index and optical absorption", "method": {"name": "r²SCAN+rVV10 by independent particles, moved to HSE06's gap, without excitons, local fields, phonons or spin–orbit coupling", "program": "dft", "known_error": "In our tests on 54 crystals with direct gaps over 1.2 eV, it missed the refractive index measured below the gap by 3% on average, while Abbe numbers were about a quarter too high, and absorption near the edge was often only half the measured."}, "notes": ["The onsets share the error of HSE06's gap. In our tests on 19 crystals other than halides to which it gave over 6 eV, HSE06 missed the measured gap, mostly an edge of absorption, by 0.65 eV on average, and was usually too narrow.", "Coordinates of k are in the reciprocal axes of the conventional cell.", "The remaining notes are on the crystal's structure and ground state.", "The gap in r²SCAN+rVV10 is typically 20 to 30% too narrow, by our tests."], "values": {"refractive_index_at_long_wavelengths": 1.59, "electronic_permittivity": 2.54, "refractive_index_at_589_nm": 1.61, "refractive_index_at_589_nm_by_polarisation": {"at 59° from a": 1.57, "along b": 1.58, "at 21° from c": 1.66}, "birefringence_at_long_wavelengths": 0.082, "birefringence_at_589_nm": 0.087, "abbe_number": 64, "onset_of_direct_absorption_at_1_per_μm_eV": 6.76, "onset_above_band_gap_eV": 0.17, "onset_of_direct_absorption_at_10_per_μm_eV": 7.45, "direct_absorption_at_589_nm_per_μm": 0, "efficiency_of_an_ideal_solar_cell_0.5_μm_thick_by_direct_absorption_percent": 0.0}, "structure": {"cell": {"a": 8.65, "b": 7.818, "c": 12.56, "beta": 127.55}, "sites": [["Sr", "4e", 0.1131, 0.0436, 0.3925], ["H", "4e", 0.0179, 0.573, 0.6196], ["H", "4e", 0.302, 0.6285, 0.609], ["H", "4e", 0.2901, 0.673, 0.3041], ["H", "4e", 0.3349, 0.0933, 0.1156], ["H", "4e", 0.3234, 0.5457, 0.2232], ["H", "4e", 0.3438, 0.1206, 0.8908], ["H", "4e", 0.4785, 0.2355, 0.5005], ["C", "4e", 0.0251, 0.1967, 0.0991], ["C", "4e", 0.0628, 0.016, 0.076], ["C", "4e", 0.2807, 0.5086, 0.6444], ["C", "4e", 0.4096, 0.5274, 0.7963], ["O", "4e", 0.015, 0.7208, 0.3208], ["O", "4e", 0.0305, 0.1835, 0.5342], ["O", "4e", 0.265, 0.5559, 0.2706], ["O", "4e", 0.3367, 0.5959, 0.848], ["O", "4e", 0.3481, 0.2161, 0.9427], ["O", "4e", 0.4145, 0.5179, 0.137]], "relaxed_in": "r²SCAN+rVV10", "starting_structure": "a measured one from the Crystallography Open Database"}, "ground_state": {"method": "r²SCAN+rVV10", "program": "dft", "energy_above_hull_meV_per_atom": 71, "magnetic_order": "none"}, "notes_on_the_results": {"notes": ["Every transition is moved up by 1.32 eV, which makes the least direct gap 6.63 eV, as in HSE06. The band gap in HSE06 is 6.59 eV, and without phonons nothing is absorbed between the two.", "The transition across r²SCAN+rVV10's least direct gap, at the zone-boundary point k = (0.5, 0, 0), is weak: its Kane energy 2|p|²/m is 0.02 eV, as a mean over polarisations. The first transition at that point whose mean Kane energy is 1 eV or more lies 1.08 eV higher.", "Some polarisation reaches 1 per μm at 6.73 eV, and at 6.95 eV all of them do, a spread of 0.22 eV. The first polarisation lies nearly perpendicular to the ab plane and the last perpendicular to the bc plane, 59° apart. In between, the strongest absorption falls back to 1.6 per μm, at 6.84 eV.", "Up to 14 eV, the mean ε₂, smoothed by 0.1 eV, has peaks of 2.8 at 8.1 eV, 1.8 at 9.5 eV and 2.5 at 11.7 eV."]}, "run_times": {"this_property": ["HSE06 single point with band energies (72 atoms, 8 k-points, bands at 4 k-points): 49 s on 16 vCPUs (AMD EPYC).", "r²SCAN+rVV10 single point with independent-particle optics (72 atoms, 30 k-points, 326 bands, k·p interpolation between the k-points): 67 s on 16 vCPUs (AMD EPYC).", "r²SCAN+rVV10 single point with independent-particle optics (72 atoms, 30 k-points, 1 k-point for the optics, 134 empty bands): 47 s on 16 vCPUs (AMD EPYC).", "Together these used 43 vCPU-minutes."]}}